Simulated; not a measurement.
{"formula": "SrRuAsF", "space_group": "P4/nmm", "property": "plasma frequency and Fermi velocity", "method": {"name": "r²SCAN", "program": "The DFT code and BoltzTraP2 26.3.1", "known_error": "In our tests on 28 metals, its plasma frequencies missed the measured ones by 13% in the median and were mostly too high, most of all in the magnets Fe and FeSn, at 1.7 and 2.6 times the measured."}, "notes": ["BoltzTraP2 interpolated the bands from 858 irreducible k-points. The sums over the Fermi surface are at 300 K, without spin–orbit coupling. The plasma frequency is Drude's, unscreened. All electrons are taken to have one mean free path λ, which isn't calculated. Correlations that make electrons heavier are left out."], "caution": "Some of these results are doubtful; see the notes after them.", "values": {"plasma_frequency_eV": 2.45, "rms_fermi_velocity_1e5_m_per_s": 4.54, "resistivity_times_mean_free_path_1e-16_ohm_m2": 39.6, "lowest_plasma_frequency_eV": 0.13, "highest_plasma_frequency_eV": 3.0, "resistivity_times_mean_free_path_along_best_axis_1e-16_ohm_m2": 26.4, "resistivity_times_mean_free_path_along_worst_axis_1e-16_ohm_m2": null}, "structure": {"origin_choice": 2, "cell": {"a": 4.126, "c": 8.619}, "sites": [["Sr", "2c", 0.25, 0.25, 0.3402], ["Ru", "2a", 0.75, 0.25, 0], ["As", "2c", 0.25, 0.25, 0.8514], ["F", "2b", 0.75, 0.25, 0.5]], "relaxed_in": "r²SCAN", "starting_structure": "a calculated one from the Alexandria database"}, "ground_state": {"method": "r²SCAN", "program": "dft", "energy_above_hull_meV_per_atom": 0, "magnetic_order": "none"}, "notes_on_the_results": {"notes": ["The plasma frequency is 3.00 eV in the ab plane and 0.13 along c, with a root mean square of 2.45. On their own k-mesh, these sums have 0.21 states per eV and atom at the Fermi level.", "The resistivity times λ is 26.4 × 10⁻¹⁶ Ω m² in the ab plane and 15000 along c, with a harmonic mean of 39.6. A product of over 999 isn't given as a value, since it is only rough, and the k-mesh's noise can make it far too low.", "A plasma frequency under 0.2 eV may be mostly the k-mesh's noise."]}, "run_times": {"this_property": ["r²SCAN single point with band energies, 2 runs (8 atoms, 294 k-points): 13 s (bands at 60 k-points) and 15 s (bands at 147 k-points) on 4 vCPUs (AMD EPYC).", "r²SCAN single point with band energies, 5 runs (8 atoms, 294 k-points): from 8 s (bands at 354 k-points) to 13 s (bands at 858 k-points) on 16 vCPUs (AMD EPYC), summing to 53 s.", "BoltzTraP2, band interpolation and Boltzmann transport, 4 runs (8 atoms, 6 bands): from 3 s (60 irreducible k-points) to 6 s (858 irreducible k-points) on 4 vCPUs (Intel Xeon), summing to 15 s.", "Together these used 17 vCPU-minutes."]}}